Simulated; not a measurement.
{"formula": "ScPtAl4", "space_group": "Cmcm", "property": "optical response and colour of a metal", "method": {"name": "r²SCAN", "program": "dft", "known_error": "In our tests on 21 metals, its reflectance near 633 nm missed the measured one by 4 percentage points in the median, but by 19 to 28 in copper, TiN and AuAl₂, and in an earlier test by 38 in VN."}, "notes": ["The spectrum is that of independent particles, without local fields or spin–orbit coupling. The free electrons' damping isn't calculated, but taken as 0.1 eV. The transitions between bands are smeared by 0.1 eV, and their lifetimes, which would smooth peaks and dips, are left out.", "A reflectance is a flat surface's at normal incidence, and the colour is that of its mirror reflection in daylight. They and ε are means over polarisations. The film is free-standing and has that mean ε, and the sunlight is AM1.5G. The sphere is far smaller than the wavelength, and a value for a range is a mean over photon energy.", "The lowest plasmon is taken as the first energy at which ε₁ rises through zero with an ε₂ under 2, or under 5 if that zero is sharp. The strongest peak of energy loss can lie far higher. Over 8 eV ε₁ often grazes zero, so the plasmon can be many eV wide, and another zero could have counted. Its energy hasn't been tested against measurement."], "structure": {"cell": {"a": 4.078, "b": 15.115, "c": 6.766}, "sites": [["Sc", "4c", 0, 0.3779, 0.25], ["Pt", "4c", 0, 0.7274, 0.25], ["Al", "4a", 0, 0, 0], ["Al", "4c", 0, 0.5655, 0.25], ["Al", "8f", 0, 0.1802, 0.0508]], "relaxed_in": "r²SCAN", "starting_structure": "a calculated one from the Alexandria database"}, "values": {"unscreened_plasma_energy_of_free_electrons_eV": 4.1, "least_unscreened_plasma_energy_over_polarisations_eV": 2.53, "polarisation_of_plasmon_and_onset": "along a", "lowest_plasmon_eV": 16.14, "interband_onset_eV": null, "reflectance_percent": {"450 nm": 62, "550 nm": 59, "633 nm": 60, "650 nm": 60}, "permittivity_at_633_nm": {"ε1": -1.2, "ε2": 27}, "interband_ε2": {"0.5 eV": 57, "0.75 eV": 41, "1 eV": 34, "1.25 eV": 34, "1.5 eV": 34, "2 eV": 26, "3 eV": 16, "5 eV": 7.8}, "plasmonic_quality_−ε1/ε2_at_633_nm": 0.04, "colour_CIELAB": {"L*": 82, "a*": 0, "b*": -2, "C*": 2}, "sunlight_absorbed_by_an_opaque_piece_percent": 38, "daylight_through_a_10_nm_film_percent": 16, "width_of_hyperbolic_range_eV": 0.0, "absorption_of_a_small_sphere_in_water_um2_per_um3": {"400 to 700 nm": 12, "700 to 1350 nm": 4.0}, "mean_interband_ε2_from_800_to_2500_nm": 38}, "ground_state": {"method": "r²SCAN", "program": "dft", "energy_above_hull_meV_per_atom": 99, "magnetic_order": "none"}, "notes_on_the_results": {"notes": ["The free electrons' plasma energy is 4.10 eV (5.1 along a, 2.5 along b and 4.3 along c). The plasmon is given for light polarised along a, where the crystal conducts best. That polarisation's ε₁ first rises through zero at 1.02 eV, but with an ε₂ of 31 that is too damped to count as a plasmon. The lowest zero that is sharp, or has little loss, is the plasmon at 16.14 eV.", "For light polarised along a, the ε₂ of the transitions between bands is already over 1 at 0.3 eV, the lowest energy that is looked at, so no onset is given. A clear window, in which it stays under 1 just above the plasmon, is looked for only where the plasmon lies under 5 eV.", "At 633 nm, by axis, ε is −4.5 + 27i along a, 4.9 + 27i along b and −3.9 + 27i along c. Depending on the polarisation, it reflects 61% along a, 56% along b and 61% along c, a contrast of 6 points by the unrounded values.", "The absorption of a small sphere of it in water has no strong, clear peak between 0.5 and 5 eV, but rises to 68 μm² per μm³ by 5 eV. The sphere's plasmon needs ε₁ near −3.5 and a small ε₂.", "From 1.34 eV to 2.52 eV, ε₁ is negative for one polarisation and positive for another, and that is the widest of several such stretches. But to count as hyperbolic it has to be larger in size than ε₂ in both, and no such range is 0.05 eV wide. Within that stretch it comes nearest at 1.96 eV, where ε is −4.5 + 27i along a, 4.8 + 27i along b and −3.9 + 27i along c."]}, "run_times": {"this_property": ["r²SCAN single point with independent-particle optics (12 atoms, 360 k-points, 180-point k-mesh for the optics, 124 bands, k·p interpolation between the k-points): 88 s on 4 vCPUs (AMD EPYC)."]}}